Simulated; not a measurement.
{"formula": "Cu2HgGeTe2Se2", "space_group": "C2", "property": "point defect", "of": {"defect": "N on Se's site"}, "method": {"name": "r²SCAN+rVV10 supercell at one k-point, searched from several starting structures in PBEsol, corrected for its size, and set against HSE06's band edges", "program": "VASP 6.6.1, with our DFT code for the band edges and the permittivity, and pydefect 0.10.1 for the correction", "known_error": "Twenty-four acceptors' levels were 0.26 eV from measured ones on average, and mostly too deep; formation energies were 0.5 eV off for Schottky and Frenkel pairs, nearly all in halides, and a like calculation of neutral oxygen vacancies was 0.8 eV off; those tests had no host whose gap r²SCAN closes."}, "notes": ["Charges from +1 to −1 were calculated, in a supercell of 48 atoms whose images lie 11.1 Å apart. There, at one mean-value k-point, away from Γ, VASP relaxed eight defect structures with PBEsol, and then, with r²SCAN+rVV10, the best at each charge that the defect held. A relaxation stops, often at its first step in the second functional, once it is predicted to gain under 4 meV more in the first or 8 meV in the second, and that gain is counted. One that runs out of steps may have up to 50 meV left. The size correction (after Kumagai and Oba) uses a static permittivity of 16.2 to 19.0 by axis, from our DFT code's perturbation theory with r²SCAN. That functional gives this crystal next to no gap, so the permittivity is a rough one, from a coarse k-mesh that avoids the points of high symmetry.", "N₂ is taken as no richer than at 1000 K and 1 bar, and all else is at 0 K.", "The remaining notes are on the crystal's structure and ground state.", "r²SCAN+rVV10 puts Cu's and Ag's filled d levels too high, so such a compound's gap is typically 0.6 to 1.1 eV too narrow, and can close."], "caution": "Some of these results are doubtful; see the notes after them.", "values": {"host_band_gap_eV": 0.42, "stable_charges": [0, -1], "transition_levels": [{"charges": "0/-1", "above_valence_band_eV": 0.06, "below_conduction_band_eV": 0.36, "kind": "shallow acceptor"}], "formation_energy_with_fermi_level_at_valence_band_top_eV": {"0": 2.8, "-1": 2.86}, "formation_energy_with_fermi_level_in_mid_gap_eV": 2.65, "growth_for_these_energies": {"favours_the_defect": "most", "chemical_potentials_from_elements_at_0_K_eV": {"N": -1.03, "Se": -0.51}, "in_equilibrium_with": ["the phases into which the crystal would decompose, in its place", "elemental Ge", "N₂ gas at 1000 K and 1 bar", "solid GeTe from Alexandria", "solid Cu₅Ge₂Se₇ (structure by analogy)", "solid Cu₃GeTe₄ (structure by analogy)"]}}, "structure": {"cell": {"a": 12.838, "b": 5.965, "c": 5.95, "beta": 116.75}, "sites": [["Cu", "4c", 0.2498, 0, 0.2773], ["Hg", "2a", 0, 0.5035, 0], ["Ge", "2b", 0, 0.0315, 0.5], ["Te", "4c", 0.1416, 0.7773, 0.8699], ["Se", "4c", 0.134, 0.2424, 0.3976]], "relaxed_in": "r²SCAN+rVV10", "starting_structure": "a calculated one from the Open Quantum Materials Database"}, "ground_state": {"method": "r²SCAN+rVV10", "program": "our DFT code", "energy_above_hull_meV_per_atom": 20, "magnetic_order": "none"}, "notes_on_the_results": {"notes": ["Aligned by the mean electrostatic potential, HSE06's valence-band top lies 0.41 eV below r²SCAN+rVV10's, and its conduction-band bottom 0.01 eV above r²SCAN+rVV10's, whose gap is 0.01 eV with the supercell's settings. Since its bands meet or nearly do, r²SCAN+rVV10's edges needn't be the same states as HSE06's, so whatever rests on them is rough. Spin–orbit coupling is left out, and may narrow that gap by up to a few tenths of an eV. Unless it is said below, a deep level stays put while those edges move, so its depth changes by that edge's shift.", "The level (0/−1) is shallow: no deeper state of its hole was found by a search that began in PBEsol, and a hydrogen-like model with a calculated band mass of 1.3 free-electron masses binds it by roughly 0.06 eV.", "At a charge of −1, it has 1 Ge at 1.85 Å, 2 Cu at 1.95 Å and 1 Hg at 2.27 Å, where Se had 2 Cu at 2.40 Å, 1 Ge at 2.42 Å and 1 Hg at 2.71 Å.", "These energies put the crystal 20 meV per atom above its competing phases of other formulas, which is within the functional's error, so it is taken as level with them, which narrows the chemical potentials' range or fixes them.", "With so narrow a gap in r²SCAN the bands are far from parabolic, so the band mass is rough, and so is a shallow level's depth. Only the nearest neighbours are listed, so longer bonds may be left out."]}, "run_times": {"this_property": ["Our DFT code, r²SCAN single point (8 atoms, 48 k-points): 11 s on 4 vCPUs (AMD EPYC).", "Our DFT code, r²SCAN single point (8 atoms, 432 k-points): 17 s on 16 vCPUs (AMD EPYC).", "Our DFT code, r²SCAN single point with band energies (8 atoms, 216 k-points, bands at 282 k-points): 35 s on 16 vCPUs (AMD EPYC).", "Our DFT code, r²SCAN single point with band energies, 3 runs (8 atoms): from 13 s (5×5×5 k-mesh, bands at 4 k-points) to 29 s (216 k-points, bands at 15 k-points) on 4 vCPUs (AMD EPYC), summing to 69 s.", "Our DFT code, HSE06 single point with band energies, 2 runs (8 atoms, 75 k-points): 2.3 min (bands at 2 k-points) and 2.4 min (bands at 5 k-points) on 16 vCPUs (AMD EPYC).", "Our DFT code, HSE06 single point (8 atoms, 75 k-points): 1.8 min on 16 vCPUs (AMD EPYC).", "Our DFT code, r²SCAN DFPT permittivity and Born charges with their ground state (8 atoms, 42 k-points): 3.1 min on 16 vCPUs (AMD EPYC).", "Our DFT code, r²SCAN DFPT Γ-point phonons with their ground state (8 atoms, 42 k-points): 14 min on 16 vCPUs (AMD EPYC).", "pydefect, finite-size charge corrections, 7 runs: 2 to 4 s each on 4 vCPUs (Intel Xeon), summing to 18 s.", "Its runs, timed or not, include those on the perfect crystal, and any on an element, but not those behind its hull of competing phases."]}}